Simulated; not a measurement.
{"formula": "Rb2SiTeSeS", "space_group": "C2/m", "property": "spin–orbit splittings at the band edges", "method": {"name": "r²SCAN with spin–orbit coupling", "program": "dft", "known_error": "In our tests on 11 semiconductors with no atom heavier than tellurium, r²SCAN's split-off energies were typically 5% under the measured ones (in Carrier and Wei, arXiv:cond-mat/0403409), while its gaps are usually too narrow, and its spin splittings have had only one test against measurement (Sakano et al., arXiv:1205.3005)."}, "notes": ["The bands, and so the gap, were made self-consistent with spin–orbit coupling, with no atom moved.", "The crystal has an inversion, which with time reversal keeps every level twofold, so no band's spins are split.", "Coordinates of k are in the reciprocal axes of the conventional cell.", "The remaining notes are on the crystal's structure and ground state.", "The gap in r²SCAN+rVV10 is typically 20 to 30% too narrow, by our tests.", "With spin–orbit coupling a gap in r²SCAN+rVV10 is usually too narrow, so it needn't be nearer the real one than the gap without."], "values": {"r²SCAN_gap_without_the_coupling_eV": 2.49, "r²SCAN_gap_with_the_coupling_eV": 2.38, "valence_top_at": "zone-boundary point k = (1, 0, −0.5)", "conduction_bottom_at": "zone-boundary point k = (1, 0, −0.5)", "valence_spin_splitting_meV": 0, "valence_spin_splitting_coefficient_α_eV_Å": 0, "conduction_spin_splitting_meV": 0, "conduction_spin_splitting_coefficient_α_eV_Å": 0}, "structure": {"cell": {"a": 14.459, "b": 7.171, "c": 10.12, "beta": 126.98}, "sites": [["Rb", "4i", 0.0882, 0, 0.3449], ["Rb", "4i", 0.3193, 0, 0.2064], ["Si", "4i", 0.3913, 0, 0.8277], ["Te", "4i", 0.2001, 0, 0.771], ["Se", "4i", 0.3878, 0, 0.6058], ["S", "4g", 0, 0.2741, 0]], "relaxed_in": "r²SCAN+rVV10", "starting_structure": "a calculated one from the Open Quantum Materials Database"}, "ground_state": {"method": "r²SCAN+rVV10", "program": "dft", "energy_above_hull_meV_per_atom": 12, "magnetic_order": "none"}, "notes_on_the_results": {"notes": ["Without the coupling, the valence edge at the zone-boundary point k = (1, 0, −0.5) has three levels within 278 meV. With it, the second pair of levels there lies 322 meV lower than the first, and the third 406 meV lower. The closest fit to one threefold level has a split-off energy of 151 meV. That doesn't count as a value, since the fit misses one of the levels by 68 meV.", "Without the coupling, the conduction edge isn't a threefold level that lies clear of the other bands, so it gets no split-off energy."]}, "run_times": {"this_property": ["r²SCAN single point, 2 runs (12 atoms): 11 s (24 k-points) and 48 s (96 k-points) on 4 vCPUs (Intel Xeon).", "r²SCAN single point with band energies (12 atoms, 24 k-points, bands at 72 k-points): 15 s on 16 vCPUs (Intel Xeon).", "r²SCAN single point with band energies (12 atoms, 24 k-points, bands at 18 k-points): 52 s on 4 vCPUs (Intel Xeon).", "r²SCAN+SOC single point with band energies (12 atoms, 24 k-points, with a search for the band edges over many further k-points): 26 s on 16 vCPUs (Intel Xeon).", "Together these used 18 vCPU-minutes."]}}